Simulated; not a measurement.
{"formula": "La3Ni4Ge4", "space_group": "Immm", "property": "plasma frequency and Fermi velocity", "method": {"name": "r²SCAN", "program": "The DFT code and BoltzTraP2 26.3.1", "known_error": "In our tests on 28 metals, its plasma frequencies missed the measured ones by 13% in the median and were mostly too high, most of all in the magnets Fe and FeSn, at 1.7 and 2.6 times the measured."}, "notes": ["BoltzTraP2 interpolated the bands from 1208 irreducible k-points. The sums over the Fermi surface are at 300 K, without spin–orbit coupling. The plasma frequency is Drude's, unscreened. All electrons are taken to have one mean free path λ, which isn't calculated. Correlations that make electrons heavier are left out."], "structure": {"cell": {"a": 4.232, "b": 4.197, "c": 23.947}, "sites": [["La", "2a", 0, 0, 0], ["La", "4j", 0.5, 0, 0.3489], ["Ni", "4i", 0, 0, 0.2483], ["Ni", "4j", 0.5, 0, 0.0998], ["Ge", "4i", 0, 0, 0.4461], ["Ge", "4j", 0.5, 0, 0.2005]], "relaxed_in": "r²SCAN", "starting_structure": "a calculated one from the Open Quantum Materials Database"}, "values": {"plasma_frequency_eV": 3.17, "rms_fermi_velocity_1e5_m_per_s": 3.18, "resistivity_times_mean_free_path_1e-16_ohm_m2": 16.8, "lowest_plasma_frequency_eV": 2.65, "highest_plasma_frequency_eV": 3.4, "resistivity_times_mean_free_path_along_best_axis_1e-16_ohm_m2": 13.9, "resistivity_times_mean_free_path_along_worst_axis_1e-16_ohm_m2": 27.1}, "ground_state": {"method": "r²SCAN", "program": "dft", "energy_above_hull_meV_per_atom": 0, "magnetic_order": "none"}, "notes_on_the_results": {"notes": ["The plasma frequency is 3.40 eV along b, 3.39 along a and 2.65 along c, with a root mean square of 3.17.", "The resistivity times λ is 13.9 × 10⁻¹⁶ Ω m² along b, 14.4 along a and 27.1 along c, with a harmonic mean of 16.8."]}, "run_times": {"this_property": ["r²SCAN single point with band energies, 7 runs (11 atoms, 200 k-points): from 11 s (bands at 82 k-points) to 54 s (bands at 1,208 k-points) on 16 vCPUs, summing to 2.9 min.", "BoltzTraP2, band interpolation and Boltzmann transport, 4 runs (11 atoms, 9 bands): from 4 s (82 irreducible k-points) to 12 s (1,208 irreducible k-points) on 4 vCPUs (AMD EPYC), summing to 25 s.", "Together these used 48 vCPU-minutes."]}}